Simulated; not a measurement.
{"formula": "Li5MnCl8", "space_group": "Cmmm", "property": "Bader charges", "method": {"name": "r²SCAN+U (U = 1.7 eV on Mn), with Bader's analysis of the density", "program": "our DFT code", "known_error": "In our tests on over 100 crystals, our DFT code's and VASP's mean charges of an element differed by 0.01 e in the median, and by about 0.3 e at most, in perchlorates, where our DFT code's match a calculation with all the electrons."}, "notes": ["Sites are numbered by element in the order of the structure's list, and are given only where an element's atoms differ by 0.05 e or more.", "A Bader charge is not an oxidation state: in a salt it's usually smaller, and in an alloy it also counts how the atoms share the space.", "Our own script averages the atoms' charges, and gives any maximum of the density on a bond between two like atoms of a non-metal or metalloid to those atoms.", "The remaining notes are on the crystal's structure and ground state.", "In our tests on five chlorides and bromides, the gap in r²SCAN with a U was up to 1.5 eV too narrow.", "r²SCAN+U can choose the wrong magnetic order, or give one to a crystal that really has none."], "values": {"mean_charges_e": {"Li": 0.91, "Mn": 1.61, "Cl": -0.77}, "charges_of_unlike_sites_e": {"Cl1": -0.9, "Cl2": -0.84, "Cl3": -0.68}, "mean_basin_volumes_Å3": {"Li": 3.6, "Mn": 9.4, "Cl": 30.1}}, "structure": {"cell": {"a": 7.12, "b": 10.662, "c": 7.11}, "sites": [["Li", "2a", 0, 0, 0], ["Li", "8m", 0.25, 0.25, 0.2429], ["Mn", "2d", 0, 0, 0.5], ["Cl", "4i", 0, 0.243, 0], ["Cl", "4j", 0, 0.242, 0.5], ["Cl", "8o", 0.231, 0, 0.2685]], "relaxed_in": "r²SCAN+U (U = 1.7 eV on Mn)", "starting_structure": "a calculated one, made by putting other elements into a structure from the Materials Project or the Crystallography Open Database and relaxing it with the learned potential PET-OMat"}, "ground_state": {"method": "r²SCAN+U", "program": "our DFT code", "energy_above_hull_meV_per_atom": 4, "magnetic_order": "antiferromagnetic"}, "run_times": {"this_property": ["Our DFT code, r²SCAN+U single point with Bader charges (28 atoms, 96 k-points, spin-polarised): 29 s on 16 vCPUs (Intel Xeon)."]}}